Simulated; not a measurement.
{"formula": "MgTi8S16", "space_group": "P-3m1", "property": "one free layer's structure and bands, and the energy to peel it off the crystal", "method": {"name": "r²SCAN+rVV10", "program": "dft", "known_error": "In our tests its exfoliation energies lay within the wide scatter of measurements for three crystals and 35% under the one measurement for a fourth, and of gapless layers only graphene has been compared, whose work function it put 0.3 eV too low."}, "notes": ["The layer's values leave out spin–orbit coupling.", "The shortest contact between the crystal's layers is S–S.", "The layer was relaxed with about 14 Å of vacuum between its images, keeping its symmetry, and wasn't tested for distortions or unstable vibrations. Its cell is converged to about 0.3% by its stress, with any steps made between relaxations in fixed cells.", "The space group and the ground state are the bulk crystal's, as are the sizes of the errors in the later notes, though their warnings about the method hold for the layer too."], "caution": "The crystal's structure or ground state is in some doubt; see the notes after the results.", "structure": {"free_layer": {"layer_group_in_its_standard_setting": "p-3m1", "cell": {"a": 6.816, "b": 6.816, "gamma": 120.0}, "columns": ["element", "x", "y", "height_Å"], "atoms": [["Mg", 0.0, 0.0, 0.0], ["Ti", 0.0, 0.0, -3.172], ["Ti", 0.0051, 0.5025, -3.057], ["Ti", 0.4975, 0.5025, -3.057], ["Ti", 0.4975, 0.9949, -3.057], ["Ti", 0.5025, 0.0051, 3.057], ["Ti", 0.5025, 0.4975, 3.057], ["Ti", 0.9949, 0.4975, 3.057], ["Ti", 0.0, 0.0, 3.172], ["S", 0.1681, 0.3362, -4.492], ["S", 0.1681, 0.8319, -4.492], ["S", 0.6638, 0.8319, -4.492], ["S", 0.6667, 0.3333, -4.42], ["S", 0.3318, 0.1659, -1.629], ["S", 0.8341, 0.1659, -1.629], ["S", 0.8341, 0.6682, -1.629], ["S", 0.3333, 0.6667, -1.615], ["S", 0.6667, 0.3333, 1.615], ["S", 0.1659, 0.3318, 1.629], ["S", 0.1659, 0.8341, 1.629], ["S", 0.6682, 0.8341, 1.629], ["S", 0.3333, 0.6667, 4.42], ["S", 0.3362, 0.1681, 4.492], ["S", 0.8319, 0.1681, 4.492], ["S", 0.8319, 0.6638, 4.492]], "relaxed_in": "r²SCAN+rVV10"}, "bulk_crystal": {"cell": {"a": 6.816, "c": 11.847}, "sites": [["Mg", "1a", 0, 0, 0], ["Ti", "2c", 0, 0, 0.2669], ["Ti", "6i", 0.4974, 0.5026, 0.2578], ["S", "2d", "1/3", "2/3", 0.1359], ["S", "2d", "1/3", "2/3", 0.6272], ["S", "6i", 0.166, 0.834, 0.863], ["S", "6i", 0.168, 0.832, 0.3785]], "relaxed_in": "r²SCAN+rVV10", "starting_structure": "a guess, made by putting other elements into another crystal's structure, and relaxing or resizing it with learned potentials"}}, "values": {"exfoliation_energy_meV_per_Å2": 24.0, "exfoliation_energy_meV_per_atom": 39, "layer_band_gap_eV": 0.0, "layer_states_at_fermi_level_per_eV_per_atom": 0.44, "layer_work_function_eV": 5.61, "layer_magnetic_order": "none", "layer_thickness_between_outermost_nuclei_Å": 8.98, "layer_strain_when_freed_percent": 0.0, "layer_spacing_in_the_crystal_Å": 11.85, "shortest_contact_between_layers_Å": 3.5}, "ground_state": {"method": "r²SCAN+rVV10", "program": "dft", "energy_above_hull_meV_per_atom": 0, "magnetic_order": "none"}, "notes_on_the_results": {"notes": ["The remaining notes are on the crystal's structure and ground state.", "Learned potentials relaxed some other structures of this formula and put them higher, and DFT didn't calculate them, so one may still be lower."]}, "run_times": {"this_property": ["r²SCAN+rVV10 single point, 12 runs (25 atoms): from 9 s (64 k-points, cell with vacuum) to 82 s (384 k-points) on 16 vCPUs (AMD EPYC), summing to 6.3 min.", "r²SCAN+rVV10 relaxation in a fixed cell, 2 runs (25 atoms, 64 k-points, cell with vacuum, 4 steps): 11 to 14 s each on 16 vCPUs (AMD EPYC).", "r²SCAN+rVV10 single point with band energies (25 atoms, 64 k-points, bands at 59 k-points, cell with vacuum): 29 s on 16 vCPUs (AMD EPYC).", "Together these used 1.9 vCPU-hours."]}}